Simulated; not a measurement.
{"formula": "Ca12Al14O33", "space_group": "I-4", "property": "infrared spectrum", "method": {"name": "r²SCAN, from the harmonic vibrations at Γ and the Born charges", "program": "dft", "known_error": "In our tests of r²SCAN on 200 measured infrared and Raman lines of 41 crystals, half of the frequencies were within 1.6% and nine in ten within 7%, soft ones worst, but no intensity was compared with a measurement."}, "notes": ["By symmetry, the optical modes are 41A, seen in Raman spectra alone; and 43B + 45E, seen in both Raman and infrared spectra.", "Only a few kinds of bond are examined in naming a mode's motion, so it may also stretch others.", "The lines are at their harmonic, transverse frequencies. Stability away from Γ wasn't calculated. Intensities are areas, averaged over directions and for a mole of the formula as it's written. A relative one has the largest as 100, and is null where symmetry forbids the line. Brackets give the direction of the field that is absorbed. Only the main shares of the kinetic energy are given.", "The remaining notes are on the crystal's structure and ground state.", "The gap in r²SCAN is typically 20 to 30% too narrow, by our tests."], "caution": "Some of these results are doubtful; see the notes after them.", "structure": {"cell": {"a": 12.002, "c": 11.903}, "sites": [["Ca", "4e", 0, 0, 0.3213], ["Ca", "4f", 0, 0.5, 0.5144], ["Ca", "8g", 0.1113, 0.2468, 0.1227], ["Ca", "8g", 0.1352, 0.7543, 0.6232], ["Al", "2a", 0, 0, 0], ["Al", "2c", 0, 0.5, 0.25], ["Al", "8g", 0.0165, 0.7692, 0.8567], ["Al", "8g", 0.0181, 0.7304, 0.3925], ["Al", "8g", 0.1259, 0.2504, 0.6256], ["O", "2b", 0, 0, 0.5], ["O", "8g", 0.0353, 0.192, 0.7232], ["O", "8g", 0.0373, 0.308, 0.5249], ["O", "8g", 0.058, 0.5972, 0.3411], ["O", "8g", 0.0594, 0.8932, 0.9207], ["O", "8g", 0.0675, 0.3181, 0.9364], ["O", "8g", 0.0691, 0.1938, 0.3068], ["O", "8g", 0.1473, 0.7114, 0.816], ["O", "8g", 0.1534, 0.7797, 0.4273]], "relaxed_in": "r²SCAN", "starting_structure": "a calculated one from the Alexandria database"}, "values": {"infrared_active_lines": 88, "strongest_line_cm-1": 838, "its_intensity_km_per_mol": 3837, "total_intensity_km_per_mol": 35477, "highest_polar_longitudinal_frequency_cm-1": 935, "lines": [{"frequency_cm-1": 38, "symmetry": "E (⊥ c)", "relative_intensity": 15, "raman_active": true, "kinetic_energy": "O 74%, Ca 20%"}, {"frequency_cm-1": 71, "symmetry": "B (∥ c)", "relative_intensity": 0, "raman_active": true, "kinetic_energy": "Ca 71%, O 24%"}, {"frequency_cm-1": 75, "symmetry": "E (⊥ c)", "relative_intensity": 4, "raman_active": true, "kinetic_energy": "O 77%"}, {"frequency_cm-1": 102, "symmetry": "A", "relative_intensity": null, "raman_active": true, "kinetic_energy": "O 47%, Ca 36%, Al 18%"}, {"frequency_cm-1": 123, "symmetry": "E (⊥ c)", "relative_intensity": 3, "raman_active": true, "kinetic_energy": "O 53%, Ca 24%, Al 23%"}, {"frequency_cm-1": 136, "symmetry": "E (⊥ c)", "relative_intensity": 0, "raman_active": true, "kinetic_energy": "Ca 51%, O 35%"}, {"frequency_cm-1": 137, "symmetry": "B (∥ c)", "relative_intensity": 0, "raman_active": true, "kinetic_energy": "O 54%, Al 25%, Ca 21%"}, {"frequency_cm-1": 142, "symmetry": "B (∥ c)", "relative_intensity": 0, "raman_active": true, "kinetic_energy": "Ca 49%, O 37%"}, {"frequency_cm-1": 146, "symmetry": "A", "relative_intensity": null, "raman_active": true, "kinetic_energy": "Ca 68%, O 21%"}, {"frequency_cm-1": 153, "symmetry": "E (⊥ c)", "relative_intensity": 0, "raman_active": true, "kinetic_energy": "O 43%, Ca 34%, Al 23%"}, {"frequency_cm-1": 156, "symmetry": "A", "relative_intensity": null, "raman_active": true, "kinetic_energy": "Ca 57%, O 29%"}, {"frequency_cm-1": 156, "symmetry": "B (∥ c)", "relative_intensity": 0, "raman_active": true, "kinetic_energy": "Ca 46%, O 32%, Al 21%"}, {"frequency_cm-1": 159, "symmetry": "E (⊥ c)", "relative_intensity": 2, "raman_active": true, "kinetic_energy": "Ca 63%, O 27%"}, {"frequency_cm-1": 160, "symmetry": "A", "relative_intensity": null, "raman_active": true, "kinetic_energy": "O 44%, Ca 30%, Al 25%"}, {"frequency_cm-1": 162, "symmetry": "A", "relative_intensity": null, "raman_active": true, "kinetic_energy": "Ca 49%, O 37%"}, {"frequency_cm-1": 170, "symmetry": "E (⊥ c)", "relative_intensity": 10, "raman_active": true, "kinetic_energy": "Ca 75%, O 17%"}, {"frequency_cm-1": 170, "symmetry": "B (∥ c)", "relative_intensity": 3, "raman_active": true, "kinetic_energy": "Ca 68%, O 20%"}, {"frequency_cm-1": 176, "symmetry": "A", "relative_intensity": null, "raman_active": true, "kinetic_energy": "Ca 45%, O 41%"}, {"frequency_cm-1": 178, "symmetry": "E (⊥ c)", "relative_intensity": 1, "raman_active": true, "kinetic_energy": "Ca 47%, O 39%"}, {"frequency_cm-1": 181, "symmetry": "B (∥ c)", "relative_intensity": 7, "raman_active": true, "kinetic_energy": "Ca 57%, O 27%, Al 16%"}, {"frequency_cm-1": 182, "symmetry": "B (∥ c)", "relative_intensity": 0, "raman_active": true, "kinetic_energy": "Ca 48%, O 41%"}, {"frequency_cm-1": 185, "symmetry": "A", "relative_intensity": null, "raman_active": true, "kinetic_energy": "Ca 59%, O 32%"}, {"frequency_cm-1": 186, "symmetry": "E (⊥ c)", "relative_intensity": 4, "raman_active": true, "kinetic_energy": "Ca 47%, O 35%, Al 18%"}, {"frequency_cm-1": 187, "symmetry": "B (∥ c)", "relative_intensity": 1, "raman_active": true, "kinetic_energy": "Ca 73%, O 18%"}, {"frequency_cm-1": 190, "symmetry": "A", "relative_intensity": null, "raman_active": true, "kinetic_energy": "Ca 45%, O 44%"}, {"frequency_cm-1": 194, "symmetry": "E (⊥ c)", "relative_intensity": 1, "raman_active": true, "kinetic_energy": "Ca 56%, O 31%"}, {"frequency_cm-1": 206, "symmetry": "E (⊥ c)", "relative_intensity": 0, "raman_active": true, "kinetic_energy": "Ca 68%, O 23%"}, {"frequency_cm-1": 210, "symmetry": "A", "relative_intensity": null, "raman_active": true, "kinetic_energy": "O 53%, Ca 34%"}, {"frequency_cm-1": 211, "symmetry": "B (∥ c)", "relative_intensity": 2, "raman_active": true, "kinetic_energy": "O 55%, Ca 28%, Al 17%"}, {"frequency_cm-1": 216, "symmetry": "E (⊥ c)", "relative_intensity": 16, "raman_active": true, "kinetic_energy": "O 47%, Ca 42%"}, {"frequency_cm-1": 220, "symmetry": "A", "relative_intensity": null, "raman_active": true, "kinetic_energy": "Ca 49%, O 35%, Al 16%"}, {"frequency_cm-1": 226, "symmetry": "E (⊥ c)", "relative_intensity": 8, "raman_active": true, "kinetic_energy": "O 51%, Ca 35%"}, {"frequency_cm-1": 235, "symmetry": "B (∥ c)", "relative_intensity": 5, "raman_active": true, "kinetic_energy": "O 47%, Ca 39%"}, {"frequency_cm-1": 238, "symmetry": "E (⊥ c)", "relative_intensity": 6, "raman_active": true, "kinetic_energy": "O 48%, Ca 35%, Al 17%"}, {"frequency_cm-1": 239, "symmetry": "A", "relative_intensity": null, "raman_active": true, "kinetic_energy": "O 50%, Ca 30%, Al 20%"}, {"frequency_cm-1": 241, "symmetry": "B (∥ c)", "relative_intensity": 0, "raman_active": true, "kinetic_energy": "O 70%, Al 21%"}, {"frequency_cm-1": 247, "symmetry": "A", "relative_intensity": null, "raman_active": true, "kinetic_energy": "Ca 65%, O 28%"}, {"frequency_cm-1": 250, "symmetry": "B (∥ c)", "relative_intensity": 1, "raman_active": true, "kinetic_energy": "O 69%, Ca 19%"}, {"frequency_cm-1": 252, "symmetry": "A", "relative_intensity": null, "raman_active": true, "kinetic_energy": "O 48%, Ca 30%, Al 22%"}, {"frequency_cm-1": 253, "symmetry": "E (⊥ c)", "relative_intensity": 4, "raman_active": true, "kinetic_energy": "Ca 53%, O 39%"}, {"frequency_cm-1": 263, "symmetry": "E (⊥ c)", "relative_intensity": 7, "raman_active": true, "kinetic_energy": "O 58%, Ca 31%"}, {"frequency_cm-1": 263, "symmetry": "B (∥ c)", "relative_intensity": 0, "raman_active": true, "kinetic_energy": "Ca 67%, O 25%"}, {"frequency_cm-1": 264, "symmetry": "A", "relative_intensity": null, "raman_active": true, "kinetic_energy": "Ca 48%, O 46%"}, {"frequency_cm-1": 267, "symmetry": "E (⊥ c)", "relative_intensity": 6, "raman_active": true, "kinetic_energy": "Ca 60%, O 33%"}, {"frequency_cm-1": 270, "symmetry": "B (∥ c)", "relative_intensity": 3, "raman_active": true, "kinetic_energy": "O 56%, Al 27%, Ca 17%"}, {"frequency_cm-1": 272, "symmetry": "A", "relative_intensity": null, "raman_active": true, "kinetic_energy": "O 63%, Al 27%"}, {"frequency_cm-1": 274, "symmetry": "E (⊥ c)", "relative_intensity": 21, "raman_active": true, "kinetic_energy": "O 59%, Ca 33%"}, {"frequency_cm-1": 275, "symmetry": "B (∥ c)", "relative_intensity": 2, "raman_active": true, "kinetic_energy": "O 62%, Al 19%, Ca 18%"}, {"frequency_cm-1": 280, "symmetry": "A", "relative_intensity": null, "raman_active": true, "kinetic_energy": "O 65%, Ca 19%, Al 16%"}, {"frequency_cm-1": 283, "symmetry": "E (⊥ c)", "relative_intensity": 4, "raman_active": true, "kinetic_energy": "O 58%, Ca 29%"}, {"frequency_cm-1": 285, "symmetry": "B (∥ c)", "relative_intensity": 10, "raman_active": true, "kinetic_energy": "O 43%, Ca 42%, Al 15%"}, {"frequency_cm-1": 294, "symmetry": "E (⊥ c)", "relative_intensity": 0, "raman_active": true, "kinetic_energy": "O 57%, Ca 22%, Al 21%"}, {"frequency_cm-1": 295, "symmetry": "A", "relative_intensity": null, "raman_active": true, "kinetic_energy": "O 59%, Ca 30%"}, {"frequency_cm-1": 299, "symmetry": "B (∥ c)", "relative_intensity": 5, "raman_active": true, "kinetic_energy": "O 68%, Al 22%"}, {"frequency_cm-1": 306, "symmetry": "A", "relative_intensity": null, "raman_active": true, "kinetic_energy": "O 72%"}, {"frequency_cm-1": 309, "symmetry": "E (⊥ c)", "relative_intensity": 0, "raman_active": true, "kinetic_energy": "O 64%, Ca 19%, Al 17%"}, {"frequency_cm-1": 313, "symmetry": "B (∥ c)", "relative_intensity": 0, "raman_active": true, "kinetic_energy": "O 76%, Al 17%"}, {"frequency_cm-1": 316, "symmetry": "A", "relative_intensity": null, "raman_active": true, "kinetic_energy": "O 79%"}, {"frequency_cm-1": 319, "symmetry": "E (⊥ c)", "relative_intensity": 9, "raman_active": true, "kinetic_energy": "O 68%, Al 17%"}, {"frequency_cm-1": 326, "symmetry": "B (∥ c)", "relative_intensity": 0, "raman_active": true, "kinetic_energy": "O 81%"}, {"frequency_cm-1": 337, "symmetry": "A", "relative_intensity": null, "raman_active": true, "kinetic_energy": "O 87%"}, {"frequency_cm-1": 340, "symmetry": "E (⊥ c)", "relative_intensity": 38, "raman_active": true, "kinetic_energy": "O 54%, Al 24%, Ca 22%"}, {"frequency_cm-1": 346, "symmetry": "B (∥ c)", "relative_intensity": 14, "raman_active": true, "kinetic_energy": "O 70%, Al 27%"}, {"frequency_cm-1": 348, "symmetry": "A", "relative_intensity": null, "raman_active": true, "kinetic_energy": "O 47%, Al 29%, Ca 24%"}, {"frequency_cm-1": 350, "symmetry": "E (⊥ c)", "relative_intensity": 5, "raman_active": true, "kinetic_energy": "O 47%, Al 32%, Ca 21%"}, {"frequency_cm-1": 353, "symmetry": "B (∥ c)", "relative_intensity": 19, "raman_active": true, "kinetic_energy": "O 48%, Al 27%, Ca 25%"}, {"frequency_cm-1": 360, "symmetry": "E (⊥ c)", "relative_intensity": 0, "raman_active": true, "kinetic_energy": "O 54%, Al 33%"}, {"frequency_cm-1": 363, "symmetry": "A", "relative_intensity": null, "raman_active": true, "kinetic_energy": "O 68%, Al 19%"}, {"frequency_cm-1": 380, "symmetry": "B (∥ c)", "relative_intensity": 7, "raman_active": true, "kinetic_energy": "O 68%, Al 29%"}, {"frequency_cm-1": 384, "symmetry": "E (⊥ c)", "relative_intensity": 0, "raman_active": true, "kinetic_energy": "O 75%, Al 21%"}, {"frequency_cm-1": 390, "symmetry": "A", "relative_intensity": null, "raman_active": true, "kinetic_energy": "O 77%, Al 20%"}, {"frequency_cm-1": 391, "symmetry": "B (∥ c)", "relative_intensity": 10, "raman_active": true, "kinetic_energy": "O 80%, Al 17%"}, {"frequency_cm-1": 401, "symmetry": "E (⊥ c)", "relative_intensity": 20, "raman_active": true, "kinetic_energy": "O 62%, Al 36%"}, {"frequency_cm-1": 405, "symmetry": "A", "relative_intensity": null, "raman_active": true, "kinetic_energy": "O 80%, Al 17%"}, {"frequency_cm-1": 411, "symmetry": "B (∥ c)", "relative_intensity": 4, "raman_active": true, "kinetic_energy": "O 66%, Al 32%"}, {"frequency_cm-1": 411, "symmetry": "A", "relative_intensity": null, "raman_active": true, "kinetic_energy": "O 75%, Al 18%"}, {"frequency_cm-1": 413, "symmetry": "E (⊥ c)", "relative_intensity": 4, "raman_active": true, "kinetic_energy": "O 76%"}, {"frequency_cm-1": 418, "symmetry": "B (∥ c)", "relative_intensity": 0, "raman_active": true, "kinetic_energy": "O 72%, Al 25%"}, {"frequency_cm-1": 420, "symmetry": "E (⊥ c)", "relative_intensity": 2, "raman_active": true, "kinetic_energy": "O 76%, Al 23%"}, {"frequency_cm-1": 423, "symmetry": "A", "relative_intensity": null, "raman_active": true, "kinetic_energy": "O 76%, Al 19%"}, {"frequency_cm-1": 435, "symmetry": "B (∥ c)", "relative_intensity": 1, "raman_active": true, "kinetic_energy": "O 76%, Al 22%"}, {"frequency_cm-1": 441, "symmetry": "E (⊥ c)", "relative_intensity": 17, "raman_active": true, "kinetic_energy": "O 78%, Al 17%"}, {"frequency_cm-1": 442, "symmetry": "B (∥ c)", "relative_intensity": 4, "raman_active": true, "kinetic_energy": "O 75%, Al 21%"}, {"frequency_cm-1": 442, "symmetry": "A", "relative_intensity": null, "raman_active": true, "kinetic_energy": "O 80%, Al 18%"}, {"frequency_cm-1": 449, "symmetry": "B (∥ c)", "relative_intensity": 27, "raman_active": true, "kinetic_energy": "O 61%, Al 36%"}, {"frequency_cm-1": 457, "symmetry": "E (⊥ c)", "relative_intensity": 62, "raman_active": true, "kinetic_energy": "O 60%, Al 36%"}, {"frequency_cm-1": 508, "symmetry": "E (⊥ c)", "relative_intensity": 0, "raman_active": true, "kinetic_energy": "O 58%, Al 39%"}, {"frequency_cm-1": 515, "symmetry": "A", "relative_intensity": null, "raman_active": true, "kinetic_energy": "O 63%, Al 33%"}, {"frequency_cm-1": 519, "symmetry": "A", "relative_intensity": null, "raman_active": true, "kinetic_energy": "O 69%, Al 30%"}, {"frequency_cm-1": 520, "symmetry": "B (∥ c)", "relative_intensity": 6, "raman_active": true, "kinetic_energy": "O 63%, Al 33%"}, {"frequency_cm-1": 543, "symmetry": "A", "relative_intensity": null, "raman_active": true, "kinetic_energy": "O 61%, Al 37%"}, {"frequency_cm-1": 561, "symmetry": "B (∥ c)", "relative_intensity": 19, "raman_active": true, "kinetic_energy": "O 69%, Al 26%"}, {"frequency_cm-1": 574, "symmetry": "E (⊥ c)", "relative_intensity": 31, "raman_active": true, "kinetic_energy": "O 61%, Al 38%"}, {"frequency_cm-1": 576, "symmetry": "B (∥ c)", "relative_intensity": 5, "raman_active": true, "kinetic_energy": "O 62%, Al 36%"}, {"frequency_cm-1": 579, "symmetry": "A", "relative_intensity": null, "raman_active": true, "kinetic_energy": "Al 55%, O 44%"}, {"frequency_cm-1": 589, "symmetry": "E (⊥ c)", "relative_intensity": 2, "raman_active": true, "kinetic_energy": "Al 51%, O 48%"}, {"frequency_cm-1": 596, "symmetry": "B (∥ c)", "relative_intensity": 0, "raman_active": true, "kinetic_energy": "O 64%, Al 35%"}, {"frequency_cm-1": 608, "symmetry": "E (⊥ c)", "relative_intensity": 6, "raman_active": true, "kinetic_energy": "Al 65%, O 34%", "motion": "stretches Al–O"}, {"frequency_cm-1": 610, "symmetry": "B (∥ c)", "relative_intensity": 7, "raman_active": true, "kinetic_energy": "Al 56%, O 41%"}, {"frequency_cm-1": 621, "symmetry": "B (∥ c)", "relative_intensity": 0, "raman_active": true, "kinetic_energy": "Al 58%, O 40%", "motion": "stretches Al–O"}, {"frequency_cm-1": 621, "symmetry": "E (⊥ c)", "relative_intensity": 5, "raman_active": true, "kinetic_energy": "Al 68%, O 31%", "motion": "stretches Al–O"}, {"frequency_cm-1": 632, "symmetry": "B (∥ c)", "relative_intensity": 0, "raman_active": true, "kinetic_energy": "Al 67%, O 32%", "motion": "stretches Al–O"}, {"frequency_cm-1": 636, "symmetry": "A", "relative_intensity": null, "raman_active": true, "kinetic_energy": "Al 71%, O 28%", "motion": "stretches Al–O"}, {"frequency_cm-1": 644, "symmetry": "A", "relative_intensity": null, "raman_active": true, "kinetic_energy": "Al 57%, O 42%", "motion": "stretches Al–O"}, {"frequency_cm-1": 653, "symmetry": "E (⊥ c)", "relative_intensity": 4, "raman_active": true, "kinetic_energy": "Al 63%, O 36%", "motion": "stretches Al–O"}, {"frequency_cm-1": 773, "symmetry": "A", "relative_intensity": null, "raman_active": true, "kinetic_energy": "O 71%, Al 29%", "motion": "stretches Al–O"}, {"frequency_cm-1": 782, "symmetry": "E (⊥ c)", "relative_intensity": 63, "raman_active": true, "kinetic_energy": "O 58%, Al 42%", "motion": "stretches Al–O"}, {"frequency_cm-1": 784, "symmetry": "B (∥ c)", "relative_intensity": 34, "raman_active": true, "kinetic_energy": "O 58%, Al 41%", "motion": "stretches Al–O"}, {"frequency_cm-1": 816, "symmetry": "A", "relative_intensity": null, "raman_active": true, "kinetic_energy": "O 61%, Al 38%", "motion": "stretches Al–O"}, {"frequency_cm-1": 816, "symmetry": "E (⊥ c)", "relative_intensity": 0, "raman_active": true, "kinetic_energy": "O 66%, Al 34%", "motion": "stretches Al–O"}, {"frequency_cm-1": 821, "symmetry": "B (∥ c)", "relative_intensity": 28, "raman_active": true, "kinetic_energy": "O 75%, Al 25%", "motion": "stretches Al–O"}, {"frequency_cm-1": 825, "symmetry": "E (⊥ c)", "relative_intensity": 74, "raman_active": true, "kinetic_energy": "O 71%, Al 29%", "motion": "stretches Al–O"}, {"frequency_cm-1": 826, "symmetry": "A", "relative_intensity": null, "raman_active": true, "kinetic_energy": "O 74%, Al 26%", "motion": "stretches Al–O"}, {"frequency_cm-1": 838, "symmetry": "E (⊥ c)", "relative_intensity": 100, "raman_active": true, "kinetic_energy": "O 74%, Al 26%", "motion": "stretches Al–O"}, {"frequency_cm-1": 846, "symmetry": "B (∥ c)", "relative_intensity": 73, "raman_active": true, "kinetic_energy": "O 73%, Al 27%", "motion": "stretches Al–O"}, {"frequency_cm-1": 854, "symmetry": "A", "relative_intensity": null, "raman_active": true, "kinetic_energy": "O 72%, Al 28%", "motion": "stretches Al–O"}, {"frequency_cm-1": 855, "symmetry": "B (∥ c)", "relative_intensity": 9, "raman_active": true, "kinetic_energy": "O 60%, Al 40%", "motion": "stretches Al–O"}, {"frequency_cm-1": 856, "symmetry": "E (⊥ c)", "relative_intensity": 52, "raman_active": true, "kinetic_energy": "O 73%, Al 27%", "motion": "stretches Al–O"}, {"frequency_cm-1": 857, "symmetry": "B (∥ c)", "relative_intensity": 1, "raman_active": true, "kinetic_energy": "O 67%, Al 33%", "motion": "stretches Al–O"}, {"frequency_cm-1": 879, "symmetry": "A", "relative_intensity": null, "raman_active": true, "kinetic_energy": "O 79%, Al 20%", "motion": "stretches Al–O"}, {"frequency_cm-1": 887, "symmetry": "B (∥ c)", "relative_intensity": 0, "raman_active": true, "kinetic_energy": "O 83%, Al 16%", "motion": "stretches Al–O"}, {"frequency_cm-1": 888, "symmetry": "E (⊥ c)", "relative_intensity": 4, "raman_active": true, "kinetic_energy": "O 77%, Al 22%", "motion": "stretches Al–O"}, {"frequency_cm-1": 888, "symmetry": "A", "relative_intensity": null, "raman_active": true, "kinetic_energy": "O 85%", "motion": "stretches Al–O"}, {"frequency_cm-1": 895, "symmetry": "A", "relative_intensity": null, "raman_active": true, "kinetic_energy": "O 85%", "motion": "stretches Al–O"}, {"frequency_cm-1": 900, "symmetry": "E (⊥ c)", "relative_intensity": 3, "raman_active": true, "kinetic_energy": "O 81%, Al 19%", "motion": "stretches Al–O"}, {"frequency_cm-1": 918, "symmetry": "A", "relative_intensity": null, "raman_active": true, "kinetic_energy": "O 81%, Al 18%", "motion": "stretches Al–O"}, {"frequency_cm-1": 920, "symmetry": "B (∥ c)", "relative_intensity": 0, "raman_active": true, "kinetic_energy": "O 76%, Al 23%", "motion": "stretches Al–O"}, {"frequency_cm-1": 930, "symmetry": "E (⊥ c)", "relative_intensity": 2, "raman_active": true, "kinetic_energy": "O 75%, Al 25%", "motion": "stretches Al–O"}, {"frequency_cm-1": 933, "symmetry": "B (∥ c)", "relative_intensity": 0, "raman_active": true, "kinetic_energy": "O 74%, Al 26%", "motion": "stretches Al–O"}]}, "ground_state": {"method": "r²SCAN", "program": "dft", "energy_above_hull_meV_per_atom": 17, "magnetic_order": "none"}, "notes_on_the_results": {"notes": ["The Born charges, as means over directions and each element's atoms, are 2.25 for Ca, 2.46 for Al and −1.86 for O. A line's dipole needn't follow from the mean Born charges, since their principal values run from 1.82 to 2.84 for Ca and from −2.99 to −1.35 for O.", "The polar mode at 38 cm⁻¹ is so soft that a small error in the forces would move it far."]}, "run_times": {"this_property": ["r²SCAN DFPT Γ-point phonons, permittivity and Born charges with their ground state (59 atoms, 3×3×3 k-mesh, further k-points of its own for the field's response): 7.8 min on 16 vCPUs (Intel Xeon)."]}}